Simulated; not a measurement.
{"title": "On GaF₃(01-12) at its sixfold site, one Ga atom takes 3 Br in exchange for the surface's halide", "sort": "ligand exchange", "process": "A model of a step in thermal atomic layer etching. Materials and reagents are varied systematically, so this pair needn't be a known or workable etch.", "surface": "GaF₃(01-12) at its sixfold site. The reacting atom is one of the top Ga atoms, chosen for its bonds to F. It starts with 6 F as neighbours, of which 1 F is terminal.", "notation": "Each energy is that of its equation's right side less the left, so it's negative where energy is released. What isn't in square brackets is a gas.", "series": [{"series": "On fluorides and fluorinated surfaces, a metal atom takes 3 Br in exchange for the surface's halide", "what_changes": "the surface", "here": "GaF₃(01-12) at its sixfold site"}, {"series": "On surfaces of GaF₃, a metal atom takes 3 Br in exchange for the surface's halide", "what_changes": "the face or the site", "here": "GaF₃(01-12) at its sixfold site"}, {"series": "On GaF₃(01-12) at its sixfold site, one Ga atom takes 3 of an anionic ligand in exchange for the surface's halide", "what_changes": "the ligand", "here": "Br"}, {"series": "On GaF₃(01-12) at its sixfold site, one Ga atom takes one Br after another", "what_changes": "their number", "here": 3}, {"series": "On fluorides and fluorinated surfaces, a metal atom takes as many Br as its valence", "what_changes": "the surface", "here": "GaF₃(01-12) at its sixfold site"}], "method": {"slab": "The slab was cut from the crystal, at r²SCAN+rVV10's lattice, as a stoichiometric and nonpolar one whose ending the learned potential PET-MAD chose. Both its sides were relaxed in r²SCAN+rVV10 before its lowest atoms were held. For this record DFT relaxed all but the 56 held atoms of the slab's 192 (Ga₄₈F₁₄₄), in a periodic cell of 14.21 by 14.21 Å at 86° (2.01 nm²) that is 30 Å high.", "dft": "Plane-wave PAW DFT in our DFT code, with a cutoff of 570 eV (around which the plane waves fade out), the Γ point alone, Gaussian smearing of 0.02 eV and a dipole correction. Each gas is one molecule in a box, at the same cutoff. Structures were converged on r²SCAN+rVV10's own forces, to 0.03 eV/Å unless a doubt says otherwise, by our optimiser, in which a learned potential only chooses the next point. Each energy is then a single point with a search for lower electronic states, magnetic ones included. The values in HSE06-D3(BJ), rev-vdW-DF2, RPBE and ωB97M-V are such single points on r²SCAN+rVV10's structures, and not those methods' own minima or saddles. RPBE has no dispersion term, so can put a state that dispersion binds, as it does a large adsorbed molecule, far too high.", "search": "Each changed surface was searched with the potential PET-MAD-S 1.6, learned from r²SCAN without spin, with D3(BJ) added, in 432 to 816 relaxations from random starts, short hot dynamics, ligands placed anew and hops of anions. Only forms in which every ligand is whole and bonded to the reacting atom, and no other metal atom has moved by over 1.6 Å, were counted. Those counts include a deeper search, from new starts and with more moves of anions, for the surface with 2 Br on its Ga atom and 2 F fewer, the surface with 3 Br on its Ga atom and 3 F fewer and the surface without its Ga atom and 3 F. The vacancy was also searched without the limit on moves. Molecules' shapes and spins were searched with the learned potential OrbMol-v2. DFT relaxed the lowest one or few of each, and its own lowest is given. A lower form may exist.", "crystal": "The bulk crystal is GaF₃ in the space group R-3c, relaxed in r²SCAN+rVV10, with a 5×5×5 mesh of k-points."}, "known_errors": ["This sort missed our check against the temperatures at which chlorosilanes and TiCl₄ begin to etch fluoride powders, which tests only an order. Over 17 cases, the energy of an atom's whole removal from one flat face in r²SCAN+rVV10 put 28 of 38 like pairs (74%) in the measured order, where the mark was 75% and chance gives 50%. Those cases rest on seven slabs, and no other ligand or sort of surface was tested.", "A search with twice the effort and another seed led DFT to a form of one of the changed surfaces over 0.1 eV lower in 11 of 46 repeated cases (by up to 1.33 eV). Those repeats were made without any deeper search. On halides, slabs with 1.5 to 2.1 times the atoms changed 12 cases' energies by 0.076 eV on average (2.1% of their mean size), and by at most 0.22. VASP, on the same structures and where it found the same total moments, changed 26 cases' energies by 0.035 eV on average (1.3% of their mean size), and by at most 0.18. A finer k-mesh changed 24 cases' energies by 0.007 eV on average (0.2% of their mean size), and by at most 0.08.", "With two or more ligands on the atom, one search alone can miss a far lower form. ", "Molecules and crystals passed our check of the changes between like cases, against measured or tabulated enthalpies, which include the vibrations that these energies lack. r²SCAN+rVV10's mean errors, with their shares of the enthalpies' mean size, were 0.17 eV (5%) for 19 sublimations of halides, 0.10 eV (9%) for 13 gaseous dimers and adducts, 0.31 eV (33%) for 9 gas reactions that each exchange two to four F for Cl (half of it from InF₃ alone) and 0.33 eV (35%) for 4 reactions that form gaseous acetylacetonates. In the first two groups its values mostly lie above the enthalpies. On r²SCAN+rVV10's structures the four shares were 4, 8, 50 and 52% in HSE06-D3(BJ); 11, 10, 39 and 46% in rev-vdW-DF2; 43, 42, 41 and 53% in RPBE; 4, 5, 35 and 24% in ωB97M-V.", "Energies are electronic ones, extrapolated to no smearing, with no zero-point, thermal or entropy terms and no spin–orbit coupling. They hold for this slab and coverage, and the slab's size wasn't varied for this case.", "These are differences between minima. No barrier was calculated, nor any decomposition of the ligands, and each gas is the one written molecule, though some would condense or form larger ones."], "values": [{"quantity": "energy to take up the last ligand from its acid", "definition": "[the surface with 2 Br on its Ga atom and 2 F fewer] + HBr → [the surface with 3 Br on its Ga atom and 3 F fewer] + HF", "eV": {"r²SCAN+rVV10": 0.72, "HSE06-D3(BJ)": 0.58, "rev-vdW-DF2": 0.53, "RPBE": 0.63, "ωB97M-V": 0.71}, "agreement": "The 4 methods with dispersion agree on the sign, and span 0.19 eV, or 26% of r²SCAN+rVV10's value. RPBE, without dispersion, has the same sign as r²SCAN+rVV10."}, {"quantity": "energy for the atom to leave with its ligands", "definition": "[the surface with 3 Br on its Ga atom and 3 F fewer] → [the surface without its Ga atom and 3 F] + GaBr₃", "eV": {"r²SCAN+rVV10": 2.72, "HSE06-D3(BJ)": 2.26, "rev-vdW-DF2": 1.97, "RPBE": -0.25, "ωB97M-V": 2.44}, "agreement": "The 4 methods with dispersion agree on the sign, and span 0.75 eV, or 28% of r²SCAN+rVV10's value. RPBE, without dispersion, has the opposite sign to r²SCAN+rVV10."}, {"quantity": "energy for the atom to leave as its plain halide", "definition": "[the starting surface] → [the surface without its Ga atom and 3 F] + GaF₃", "eV": {"r²SCAN+rVV10": 4.67, "HSE06-D3(BJ)": 4.11, "rev-vdW-DF2": 3.62, "RPBE": 2.06, "ωB97M-V": 4.39}, "agreement": "The 4 methods with dispersion agree on the sign, and span 1.05 eV, or 22% of r²SCAN+rVV10's value. RPBE, without dispersion, has the same sign as r²SCAN+rVV10."}, {"quantity": "energy of the whole removal from this site", "definition": "[the starting surface] + 3 HBr → [the surface without its Ga atom and 3 F] + GaBr₃ + 3 HF", "eV": {"r²SCAN+rVV10": 3.1, "HSE06-D3(BJ)": 2.29, "rev-vdW-DF2": 2.1, "RPBE": 0.55, "ωB97M-V": 2.8}, "agreement": "The 4 methods with dispersion agree on the sign, and span 1.00 eV, or 32% of r²SCAN+rVV10's value. RPBE, without dispersion, has the same sign as r²SCAN+rVV10."}, {"quantity": "energy of the vacancy's healing", "definition": "[the surface without its Ga atom and 3 F] → [the surface without its Ga atom and 3 F, with its other metal atoms free to change sites]", "eV": {"r²SCAN+rVV10": -0.97, "HSE06-D3(BJ)": -0.92, "rev-vdW-DF2": -0.96, "RPBE": -1.15, "ωB97M-V": -0.94}, "agreement": "The 4 methods with dispersion agree on the sign, and span 0.05 eV, or 5% of r²SCAN+rVV10's value. RPBE, without dispersion, has the same sign as r²SCAN+rVV10."}, {"quantity": "energy of the whole removal from the bulk crystal", "definition": "[one Ga atom's share of the bulk crystal] + 3 HBr → GaBr₃ + 3 HF", "eV": {"r²SCAN+rVV10": 1.36, "HSE06-D3(BJ)": 0.72, "rev-vdW-DF2": 0.69, "RPBE": -0.37, "ωB97M-V": 1.16}, "agreement": "The 4 methods with dispersion agree on the sign, and span 0.67 eV, or 49% of r²SCAN+rVV10's value. RPBE, without dispersion, has the opposite sign to r²SCAN+rVV10."}, {"quantity": "dimerisation energy of the product", "definition": "2 GaBr₃ → (GaBr₃)₂", "eV": {"r²SCAN+rVV10": -0.98, "HSE06-D3(BJ)": -0.97, "rev-vdW-DF2": -0.8, "RPBE": -0.39, "ωB97M-V": -0.89}, "agreement": "The 4 methods with dispersion agree on the sign, and span 0.18 eV, or 18% of r²SCAN+rVV10's value. RPBE, without dispersion, has the same sign as r²SCAN+rVV10."}, {"quantity": "energy to take up the last ligand from another reagent", "definition": "[the surface with 2 Br on its Ga atom and 2 F fewer] + SiBr₄ → [the surface with 3 Br on its Ga atom and 3 F fewer] + SiFBr₃", "eV": {"r²SCAN+rVV10": 0.18, "HSE06-D3(BJ)": 0.18, "rev-vdW-DF2": 0.05, "RPBE": 0.17, "ωB97M-V": 0.17}, "agreement": "The 4 methods with dispersion agree on the sign, and span 0.13 eV, or 72% of r²SCAN+rVV10's value. RPBE, without dispersion, has the same sign as r²SCAN+rVV10."}, {"quantity": "energy of the whole removal from this site by that reagent", "definition": "[the starting surface] + 3 SiBr₄ → [the surface without its Ga atom and 3 F] + GaBr₃ + 3 SiFBr₃", "eV": {"r²SCAN+rVV10": 1.46, "HSE06-D3(BJ)": 1.08, "rev-vdW-DF2": 0.65, "RPBE": -0.82, "ωB97M-V": 1.19}, "agreement": "The 4 methods with dispersion agree on the sign, and span 0.81 eV, or 55% of r²SCAN+rVV10's value. RPBE, without dispersion, has the opposite sign to r²SCAN+rVV10."}], "notes": ["In the search for the surface with 2 Br on its Ga atom and 2 F fewer, the learned potential met a form 0.49 eV below its own lowest, in which a ligand was no longer bonded to the reacting atom, and which DFT didn't calculate. That form was passed over, so the state may be metastable.", "In the search for the surface with 3 Br on its Ga atom and 3 F fewer, the learned potential met a form 1.04 eV below its own lowest, in which a ligand was no longer bonded to the reacting atom, and which DFT didn't calculate. That form was passed over, so the state may be metastable.", "The energies of leaving and removal are to the vacancy at the atom's own site. Adding the energy of healing gives them once its neighbours have moved."], "states": {"about": "All of these are r²SCAN+rVV10's, unless a key names another method. An atom's number is its place in the cell, and a bonded neighbour is any atom within about 1.3 times the sum of the covalent radii. A slab's gap and edges are those of the whole thin slab at its k-points, surface states and underside included, so they aren't the material's own. Where a molecule has no bound empty level, its LUMO is a state of its box. The dipole is the whole cell's, and is positive where its positive end is on top. Numbers differ from state to state. Positions are those of the reacting atom, its ligands and their bonded neighbours, or of the atoms around a vacancy, with the vacuum along +z.", "each": [{"state": "the starting surface", "formula": "Ga₄₈F₁₄₄", "bonded_neighbours_Å": {"Ga46": "F182 1.74, F141 1.92, F149 1.94, F171 1.94, F168 1.96, F128 1.96"}, "bonds_that_tie_it_to_the_surface_Å": {"Ga46": [1.92, 1.94, 1.94, 1.96, 1.96]}, "bader_charges_e": {"Ga46": 2.22}, "gap_eV": {"r²SCAN+rVV10": 4.49, "HSE06-D3(BJ)": 6.03}, "band_edges_from_the_vacuum_eV": {"r²SCAN+rVV10": {"highest_filled": -10.25, "lowest_empty": -5.76}, "HSE06-D3(BJ)": {"highest_filled": -11.43, "lowest_empty": -5.4}}, "dipole_e_Å": 0.0, "positions_Å": "Ga46 4.77 7.76 15.10; F128 5.06 7.21 13.24; F141 6.63 7.32 15.37; F149 4.32 5.91 15.44; F168 5.35 9.52 14.47; F171 2.97 8.10 14.45; F182 4.41 8.32 16.70"}, {"state": "the surface with 2 Br on its Ga atom and 2 F fewer", "formula": "Ga₄₈Br₂F₁₄₂", "other_starts_relaxed_by_dft_lie_higher_by_eV": [0.08, 0.31, 0.44], "bonded_neighbours_Å": {"Ga46": "F167 1.88, F141 1.91, F170 1.94, F128 1.98, Br191 2.46, Br192 2.50"}, "bonds_that_tie_it_to_the_surface_Å": {"Ga46": [1.88, 1.91, 1.94, 1.98]}, "ligands'_bonds_to_metal_atoms_Å": ["Br: Br191–Ga42 2.60, Br191–Ga46 2.46", "Br: Br192–Ga34 2.41, Br192–Ga46 2.50"], "rise_from_its_starting_place_Å": -0.01, "bader_charges_e": {"Ga46": 1.97, "Br191": -0.44, "Br192": -0.4, "sum over the ligands": -0.84}, "gap_eV": {"r²SCAN+rVV10": 3.72, "HSE06-D3(BJ)": 4.7}, "dipole_e_Å": 0.51}, {"state": "the surface with 3 Br on its Ga atom and 3 F fewer", "formula": "Ga₄₈Br₃F₁₄₁", "other_starts_relaxed_by_dft_lie_higher_by_eV": [0.0, 0.13, 0.14], "bonded_neighbours_Å": {"Ga46": "F166 1.90, F169 1.92, Br191 2.42, Br190 2.44, Br192 2.49"}, "bonds_that_tie_it_to_the_surface_Å": {"Ga46": [1.9, 1.92]}, "ligands'_bonds_to_metal_atoms_Å": ["Br: Br190–Ga31 2.45, Br190–Ga46 2.44", "Br: Br191–Ga44 2.61, Br191–Ga46 2.42", "Br: Br192–Ga42 2.51, Br192–Ga46 2.49"], "rise_from_its_starting_place_Å": 0.62, "bader_charges_e": {"Ga46": 1.73, "Br190": -0.39, "Br191": -0.43, "Br192": -0.43, "sum over the ligands": -1.26}, "gap_eV": {"r²SCAN+rVV10": 3.64, "HSE06-D3(BJ)": 4.61}, "band_edges_from_the_vacuum_eV": {"r²SCAN+rVV10": {"highest_filled": -8.63, "lowest_empty": -4.99}, "HSE06-D3(BJ)": {"highest_filled": -9.23, "lowest_empty": -4.62}}, "dipole_e_Å": 1.02, "positions_Å": "Ga31 8.16 7.76 14.76; Ga42 5.03 11.41 14.84; Ga44 1.28 7.86 14.84; Ga46 4.39 8.59 15.71; F166 5.29 9.57 14.36; F169 3.06 8.38 14.34; Br190 6.27 7.12 16.18; Br191 2.65 7.54 17.04; Br192 5.23 10.44 17.15"}, {"state": "HBr", "formula": "HBr", "bonded_neighbours_Å": {"H1": "Br2 1.42"}, "bader_charges_e": {"H1": 0.13, "Br2": -0.13}}, {"state": "HF", "formula": "HF", "bonded_neighbours_Å": {"H1": "F2 0.92"}, "bader_charges_e": {"H1": 0.72, "F2": -0.72}}, {"state": "the surface without its Ga atom and 3 F", "formula": "Ga₄₇F₁₄₁", "other_starts_relaxed_by_dft_lie_higher_by_eV": [0.04, 0.28, 0.29, 0.38], "bonded_neighbours_Å": {"F178": "Ga34 1.86, Ga44 2.02", "F165": "Ga42 1.74", "F140": "Ga31 1.74", "F127": "Ga25 1.88, Ga34 1.93", "Ga34": "F147 1.80, F148 1.85, F178 1.86, F127 1.93, F170 1.94", "Ga44": "F168 1.84, F95 1.85, F171 1.87, F169 1.95, F178 2.02, F179 2.05", "Ga35": "F177 1.73, F162 1.84, F142 1.87, F149 1.89, F143 1.94"}, "gap_eV": {"r²SCAN+rVV10": 4.25, "HSE06-D3(BJ)": 5.78}, "dipole_e_Å": 0.52, "positions_Å": "Ga34 4.30 5.63 14.39; Ga35 4.36 0.48 15.04; Ga44 1.24 7.34 14.86; F127 5.02 6.93 13.16; F140 6.70 7.30 15.70; F165 5.46 9.54 14.65; F178 3.23 7.01 15.01"}, {"state": "GaBr₃", "formula": "GaBr₃", "bonded_neighbours_Å": {"Ga1": "Br4 2.25, Br3 2.25, Br2 2.25"}, "bader_charges_e": {"Ga1": 1.37, "Br2": -0.46, "Br3": -0.46, "Br4": -0.46}, "homo_lumo_gap_eV": {"r²SCAN+rVV10": 4.74, "HSE06-D3(BJ)": 5.56}, "positions_Å": "Ga1 8.22 8.11 8.13; Br2 9.31 8.33 6.18; Br3 6.70 6.47 8.38; Br4 8.63 9.52 9.83"}, {"state": "GaF₃", "formula": "GaF₃", "bonded_neighbours_Å": {"Ga1": "F4 1.72, F2 1.72, F3 1.72"}, "bader_charges_e": {"Ga1": 2.07, "F4": -0.69}}, {"state": "the surface without its Ga atom and 3 F, with its other metal atoms free to change sites", "formula": "Ga₄₇F₁₄₁", "other_starts_relaxed_by_dft_lie_higher_by_eV": [0.09, 0.1, 0.11, 0.23], "bonded_neighbours_Å": {"F168": "Ga31 1.72", "Ga31": "F168 1.72, F139 1.84, F138 1.90, F165 1.91, F127 2.01", "F165": "Ga42 1.85, Ga31 1.91", "F127": "Ga25 1.86, Ga31 2.01", "Ga34": "F140 1.72, F149 1.84, F147 1.87, F146 1.92, F171 1.93", "Ga36": "F177 1.76, F146 1.85, F89 1.87, F101 1.88, F104 1.91", "Ga44": "F95 1.85, F170 1.86, F169 1.89, F172 1.95, F97 1.98, F96 1.99", "Ga15": "F174 1.71, F179 1.89, F137 1.90, F99 1.91, F95 1.92"}, "gap_eV": {"r²SCAN+rVV10": 4.44, "HSE06-D3(BJ)": 5.98}, "dipole_e_Å": 0.3}, {"state": "(GaBr₃)₂", "formula": "Ga₂Br₆", "bonded_neighbours_Å": {"Ga1": "Br2 2.26, Br3 2.26, Br4 2.47, Br8 2.47", "Ga5": "Br6 2.26, Br7 2.26, Br8 2.47, Br4 2.47"}, "bader_charges_e": {"Ga1": 1.41, "Ga5": 1.41, "Br8": -0.47}}, {"state": "SiBr₄", "formula": "SiBr₄", "bonded_neighbours_Å": {"Si1": "Br4 2.19, Br3 2.19, Br5 2.19, Br2 2.19"}, "bader_charges_e": {"Si1": 2.72, "Br5": -0.68}}, {"state": "SiFBr₃", "formula": "SiBr₃F", "bonded_neighbours_Å": {"Si1": "F2 1.58, Br3 2.18, Br4 2.18, Br5 2.18"}, "bader_charges_e": {"Si1": 2.94, "F2": -0.86, "Br5": -0.69}}]}, "run_times": ["r²SCAN+rVV10 relaxation in our DFT code, with the learned potential PET-MAD choosing the steps, 19 runs (188 to 192 atoms): 59 to 524 s each on 16 vCPUs (AMD EPYC, Intel Xeon).", "r²SCAN+rVV10 single point in our DFT code, with a search for lower electronic states, 19 runs (188 to 192 atoms): 106 to 447 s each on 16 vCPUs (AMD EPYC, Intel Xeon, Intel Xeon 6975P-C).", "search for low forms with the learned potential PET-MAD and D3(BJ), 10 runs (188 to 192 atoms): 2,081 to 7,523 s each on 16 vCPUs (AMD EPYC, Intel Xeon).", "rev-vdW-DF2 single point in our DFT code, with a search for lower electronic states, 5 runs (188 to 192 atoms): 71 to 165 s each on 16 vCPUs (AMD EPYC, AMD EPYC 9755, Intel Xeon, Intel Xeon 6975P-C).", "RPBE single point in our DFT code, with a search for lower electronic states, 5 runs (188 to 192 atoms): 50 to 232 s each on 16 vCPUs (AMD EPYC, Intel Xeon, Intel Xeon 6975P-C).", "HSE06-D3(BJ) single point in our DFT code, with a search for lower electronic states (192 atoms): 21 s on one H200.", "ωB97M-V single point in our DFT code, with a search for lower electronic states (192 atoms): 58 s on one H200.", "HSE06-D3(BJ) single point in our DFT code, with a search for lower electronic states, 2 runs (192 atoms): 21 s each on one H100.", "ωB97M-V single point in our DFT code, with a search for lower electronic states, 4 runs (188 to 192 atoms): 56 to 59 s each on one H100.", "search for a molecule's low forms with the learned potential OrbMol-v2, 7 runs (2 to 7 atoms): 9 to 16 s each on 8 vCPUs (AMD EPYC, Intel Xeon).", "r²SCAN+rVV10 relaxation of a molecule in our DFT code, with the learned potential OrbMol-v2 choosing the steps, 7 runs (2 to 8 atoms): 12 to 18 s each on 16 vCPUs (AMD EPYC).", "r²SCAN+rVV10 single point of a molecule in our DFT code, with a search for lower electronic states, 6 runs (2 to 5 atoms): 27 to 37 s each on 8 vCPUs (AMD EPYC).", "rev-vdW-DF2 single point of a molecule in our DFT code, with a search for lower electronic states, 6 runs (2 to 5 atoms): 18 to 25 s each on 8 vCPUs (AMD EPYC).", "RPBE single point of a molecule in our DFT code, with a search for lower electronic states, 6 runs (2 to 5 atoms): 9 to 13 s each on 8 vCPUs (AMD EPYC).", "HSE06-D3(BJ) single point of a molecule in our DFT code, with a search for lower electronic states, 3 runs (2 to 4 atoms): 19 to 23 s each on 8 vCPUs (AMD EPYC).", "ωB97M-V single point of a molecule in our DFT code, with a search for lower electronic states, 3 runs (2 to 4 atoms): 59 to 66 s each on 8 vCPUs (AMD EPYC).", "HSE06-D3(BJ) single point in our DFT code, with a search for lower electronic states, 2 runs (188 atoms): 686 to 738 s each on 16 vCPUs (AMD EPYC, Intel Xeon).", "a run of our DFT code that needed more memory, 2 runs (188 atoms): 745 to 1,726 s each on 16 vCPUs (Intel Xeon).", "HSE06-D3(BJ) single point of a molecule in our DFT code, with a search for lower electronic states, 4 runs (4 to 8 atoms): 11 to 13 s each on one H200.", "ωB97M-V single point of a molecule in our DFT code, with a search for lower electronic states, 2 runs (4 to 5 atoms): 16 to 17 s each on one H200.", "r²SCAN+rVV10 single point of a molecule in our DFT code, with a search for lower electronic states (8 atoms): 25 s on 16 vCPUs (AMD EPYC).", "rev-vdW-DF2 single point of a molecule in our DFT code, with a search for lower electronic states (8 atoms): 18 s on 16 vCPUs (AMD EPYC).", "RPBE single point of a molecule in our DFT code, with a search for lower electronic states (8 atoms): 10 s on 16 vCPUs (AMD EPYC).", "ωB97M-V single point of a molecule in our DFT code, with a search for lower electronic states, 2 runs (5 to 8 atoms): 17 s each on one H100.", "r²SCAN+rVV10 single point of the bulk crystal in our DFT code, with a search for lower electronic states (8 atoms): 5 s on 16 vCPUs (AMD EPYC).", "rev-vdW-DF2 single point of the bulk crystal in our DFT code, with a search for lower electronic states (8 atoms): 5 s on 16 vCPUs (AMD EPYC).", "RPBE single point of the bulk crystal in our DFT code, with a search for lower electronic states (8 atoms): 4 s on 16 vCPUs (AMD EPYC).", "HSE06-D3(BJ) single point of the bulk crystal in our DFT code, with a search for lower electronic states (8 atoms): 56 s on 16 vCPUs (AMD EPYC).", "ωB97M-V single point of the bulk crystal in our DFT code, with a search for lower electronic states (8 atoms): 18 s on one H200."]}